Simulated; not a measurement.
{"formula": "MgVO3", "space_group": "Cmcm", "property": "surface energy and band edges", "of": {"face": "(0 1 0)", "termination": "O, with MgV at 1.63 Å beneath it as cut"}, "method": {"name": "r²SCAN+U (U = 1 eV on V) on a slab, with HSE06 for the band edges that are marked so", "program": "dft", "known_error": "Magnets with a gap are untested, and on ten faces of other crystals ionisation energies were on average 0.8 eV too low in r²SCAN and 0.4 eV off in HSE06, and up to 1.7 and 1.1 too low. No slab in those tests had a U."}, "notes": ["The slab was started in the crystal's magnetic order, and no other was tried at the face.", "The band edges are the crystal's own, and leave out the face's states in the gap.", "The moments are sizes, for each element's outermost atoms, however deep those lie. Each is within a sphere whose radius is about 0.4 of its atom's shortest bond, so a change in that bond at the face changes the value by that alone.", "The cut breaks 7.3 Mg–O (1.94 Å) bonds per nm², for the two new faces together.", "In the slab's middle, the orbitals that have a U started from the crystal's own filling. Near its faces they went on from a thinner slab's, which had started from that too. The free atoms were slightly shaken. The outer ions' other fillings weren't searched, and one may lie lower.", "The slab is bare and stoichiometric. A learned potential (PET-OMat) chose its cut and starting positions, from which r²SCAN+U relaxed it, with its middle held. A reconstruction may have been missed.", "The remaining notes are on the crystal's structure and ground state.", "r²SCAN+U can choose the wrong magnetic order, or give one to a crystal that really has none.", "A U can give moments to a compound with one d electron that really has none, as it does the metal SrVO₃, and VO₂, whose ions really pair."], "caution": "Some of these results are doubtful; see the notes after them.", "structure": {"cell": {"a": 5.258, "b": 10.106, "c": 5.228}, "sites": [["Mg", "4c", 0, 0.0744, 0.25], ["V", "4c", 0, 0.4294, 0.25], ["O", "4c", 0, 0.2662, 0.25], ["O", "8e", 0.2623, 0, 0]], "relaxed_in": "r²SCAN+U (U = 1 eV on V)", "starting_structure": "a calculated one from the Materials Project", "slab": {"atoms": 80, "thickness_A": 20.2, "surface_cell": {"a": 5.23, "b": 10.52, "gamma": 90.0}}}, "values": {"surface_energy_J_per_m2": 0.88, "ionisation_energy_eV": 6.24, "electron_affinity_eV": 3.71, "ionisation_energy_hse06_eV": 7.39, "electron_affinity_hse06_eV": 3.19, "gap_at_face_eV": 2.13, "filled_surface_states_above_valence_top_eV": 0.4, "tensile_surface_stress_averaged_over_directions_N_per_m": -1.1, "outer_atoms_move_out_from_slab_middle_A": {"O": -0.03}, "moment_within_spheres_of_topmost_atoms_μB": {"V": 0.69}, "their_moment_within_spheres_in_the_crystal_μB": {"V": 0.72}}, "ground_state": {"method": "r²SCAN+U", "program": "dft", "energy_above_hull_meV_per_atom": 0, "magnetic_order": "antiferromagnetic", "kind_of_order_is_decided_in_this_method": false}, "notes_on_the_results": {"notes": ["In HSE06 the crystal and the slab may have their open shells in different states, so its band edges are less sure.", "The remaining notes are on the crystal's structure and ground state.", "The magnetic order is undecided, since the lowest states are too close to rank with confidence.", "The gap depends on the order: in r²SCAN+U and on the same k-points, another state, with a net moment of 1.0 μB per formula unit, has a gap that is 0.14 eV narrower."]}, "run_times": {"this_property": ["The learned potential PET-OMat, first guess at the structure, which DFT may not use (20 atoms): 9 s on 4 vCPUs (AMD EPYC).", "The learned potential PET-OMat, screening and relaxations of candidate slabs, 5 runs: from 6 s (at most 96 atoms) to 7.5 min (at most 200 atoms, 5 faces) on 16 vCPUs (AMD EPYC), summing to 16 min.", "r²SCAN+U relaxation in a fixed cell, 9 runs (spin-polarised): from 18 s (20 atoms, 40 k-points, 5 steps) to 8.1 min (180 atoms, 4 k-points, cell with vacuum, 6 steps) on 16 vCPUs, summing to 23 min.", "r²SCAN+U single point, 2 runs (20 atoms, spin-polarised): 13 s (42 k-points) and 15 s (40 k-points) on 4 vCPUs (AMD EPYC).", "r²SCAN+U single point, 10 runs (spin-polarised): from 14 s (20 atoms, 52 k-points) to 3.8 min (180 atoms, 4 k-points, cell with vacuum) on 16 vCPUs (AMD EPYC), summing to 12 min.", "r²SCAN+U single point with band energies, 3 runs (spin-polarised, cell with vacuum): from 3.1 min (80 atoms, 8 k-points, bands at 22 k-points) to 11 min (180 atoms, 4 k-points, bands at 14 k-points) on 16 vCPUs (AMD EPYC), summing to 18 min.", "r²SCAN+U single point with band energies (20 atoms, 24 k-points, bands at 1 k-point, spin-polarised): 10 s on 4 vCPUs (AMD EPYC).", "HSE06 single point with band energies (20 atoms, 24 k-points, bands at 3 k-points, spin-polarised): 36 s on 16 vCPUs (Intel Xeon).", "HSE06 single point, unfinished (60 atoms, 4 k-points, spin-polarised, cell with vacuum): 10 h on 16 vCPUs (AMD EPYC).", "HSE06 single point, 2 runs (spin-polarised, cell with vacuum): 25 min (120 atoms, 1 k-point) and 70 min (60 atoms, 6 k-points) on 16 vCPUs (AMD EPYC).", "Together these used 204 vCPU-hours.", "These runs were for 3 cuts of its faces together."]}}